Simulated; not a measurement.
{"formula": "ScTi2In4", "space_group": "I4/mmm", "property": "electric field gradients and quadrupole couplings", "method": {"name": "r²SCAN", "program": "dft", "known_error": "In our tests on 74 crystals, none a known magnet or with a U, 83 quadrupole couplings lay typically 10% from the measured ones, but small ones can be far off, and in four salts with nearly degenerate d orbitals Fe's Mössbauer splittings were mostly 1.6 to 3 times too large."}, "notes": ["The gradients are for atoms at rest. Vzz is the tensor's principal value of largest size. A coupling is the size of eQVzz/h, for the isotope's tabulated quadrupole moment Q (Stone, IAEA, INDC(NDS)-0833, 2021).", "Spin–orbit coupling is left out, which can move the gradients at and beside In. In our tests it moved some heavy elements' by next to nothing, and Bi's in Bi₂Se₃ by over half.", "The gradients are those of the magnetic state, whose order, uneven filling of the orbitals or slight distortion can give a site a gradient or an asymmetry that the structure's symmetry forbids. Where it makes a site's atoms differ, the largest is given. An NQR line leaves out the hyperfine field of that order, which would split it.", "The remaining notes are on the crystal's structure and ground state.", "r²SCAN can give a metal moments that are too large, or that the real one lacks, and can choose the wrong order."], "caution": "Some of these results are doubtful; see the notes after them.", "structure": {"cell": {"a": 7.137, "c": 5.824}, "sites": [["Sc", "2a", 0, 0, 0], ["Ti", "4d", 0, 0.5, 0.25], ["In", "8h", 0.2951, 0.2951, 0]], "relaxed_in": "r²SCAN", "starting_structure": "a calculated one from the Alexandria database"}, "values": {"sites": {"Sc": {"Vzz_1e21_V_per_m2": 3.43, "asymmetry": 0.0, "isotope": "45Sc", "quadrupole_coupling_size_MHz": 18.2, "highest_NQR_line_MHz": 3.9}, "Ti": {"Vzz_1e21_V_per_m2": -2.49, "asymmetry": 0.0, "isotope": "49Ti", "quadrupole_coupling_size_MHz": 14.9, "highest_NQR_line_MHz": 3.19}, "In": {"Vzz_1e21_V_per_m2": -12.7, "asymmetry": 0.02, "Vzz_axis": "at right angles to c", "isotope": "115In", "quadrupole_coupling_size_MHz": 236, "highest_NQR_line_MHz": 39.4}}}, "ground_state": {"method": "r²SCAN", "program": "dft", "energy_above_hull_meV_per_atom": 31, "magnetic_order": "antiferromagnetic"}, "notes_on_the_results": {"notes": ["Among the atoms of In, Vzz lies along 2 different directions.", "By Löwdin's projections, In's p orbital along the axis of Vzz holds 0.91 electrons, and the two across it 0.77 each on average. These counts move charge from anions to cations, so they compare only between sites with like neighbours, and to about 0.03 electron. In our tests an imbalance of under 0.2 electron followed the gradient poorly.", "At Sc and Ti, a coarser mesh of k-points may change the gradient by up to a quarter, or by 0.04 × 10²¹ V/m² where it is small."]}, "run_times": {"this_property": ["r²SCAN single point with electric field gradients, 2 runs (14 atoms, spin-polarised): 44 s (300 k-points) and 62 s (686 k-points) on 16 vCPUs (AMD EPYC).", "r²SCAN single point (14 atoms, 320 k-points, spin-polarised): 55 s on 16 vCPUs (AMD EPYC).", "Together these used 43 vCPU-minutes."]}}